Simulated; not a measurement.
{"formula": "AgCrZrS4", "space_group": "Imma", "property": "relaxed structure and formation energy", "method": {"name": "r²SCAN", "program": "dft", "known_error": "On compounds other than oxides and halides in our tests, it missed measured formation enthalpies by 0.06 eV per atom and volumes by 1.6% on average. Its competing phases and elements may have used any of our builds. Put on one zero, their energies agreed within 0.13 meV per atom in nine of ten, but about one magnetic run in fifty ended in another state."}, "notes": ["A learned potential took the relaxation's first steps, and DFT finished it. No distortion of lower symmetry was looked for, except any that an order of spins or orbitals brings, so the crystal may be unstable against one.", "The hull is built from a list of measured and predicted phases of these elements, in the same method. Most of those were relaxed by a learned potential and then loosely by DFT, which in a few left the potential's cell as it was.", "In our tests the cohesive energies of 22 transition metals missed by 0.4 eV per atom on average, and a compound carries its elements' errors in proportion.", "A label such as S1 counts that element's sites, in the structure's order.", "The formation energy is relative to fcc Ag, antiferromagnetic bcc Cr, ω-Zr (lower in r²SCAN than its usual form) and orthorhombic S₈.", "The relaxed crystal is itself among the listed phases, one from the Materials Project.", "Its gap is called direct or indirect in the zone of the magnetic cell, which is twice as large as the crystal's primitive cell and folds its bands.", "r²SCAN can choose the wrong magnetic order, or give one to a crystal that really has none."], "caution": "Some of these results are doubtful; see the notes after them.", "values": {"formation_energy_eV_per_atom": -1.188, "energy_above_hull_meV_per_atom": 6, "cohesive_energy_eV_per_atom": 4.6, "band_gap_eV": 0.88, "gap_is_direct": true, "least_direct_gap_eV": 0.88, "density_g_per_cm3": 4.37, "volume_Å3_per_atom": 20.58, "magnetic_order": "antiferromagnetic", "kind_of_order_is_decided_in_this_method": true, "net_moment_μB_per_formula_unit": 0.0, "dimensions_of_bonding": 3, "is_polar": false, "nearest_neighbours_Å": {"Cr–S": 2.45, "Ag–S": 2.47, "Zr–S": 2.57}, "neighbours": {"Ag": "4 S (2 at 2.47 and 2 at 2.50 Å) [AgS₄ tetrahedron, angles 101 to 122°]", "Cr": "6 S (4 at 2.45 and 2 at 2.46 Å) [CrS₆ octahedron, angles 82 to 98°]", "Zr": "6 S at 2.57 Å [ZrS₆ octahedron, angles 82 to 98°]", "S1": "2 Cr at 2.45 Å, 1 Ag at 2.47 Å and 1 Zr at 2.57 Å", "S2": "1 Cr at 2.46 Å, 1 Ag at 2.50 Å and 2 Zr at 2.57 Å"}, "shortest_distances_of_other_pairs_Å": {"Cr–Cr": 3.68, "Cr–Zr": 3.7, "Zr–Zr": 3.76}, "lowest_mixture_of_other_formulas": [{"formula": "AgCrS2", "space_group": "R-3m", "share_of_atoms": 0.571, "formation_energy_eV_per_atom": -0.744, "structure_is_by_analogy": true}, {"formula": "ZrS2", "space_group": "P-3m1", "share_of_atoms": 0.429, "formation_energy_eV_per_atom": -1.793, "structure_is_from": "the Materials Project"}], "energy_above_that_mixture_meV_per_atom": 6}, "structure": {"cell": {"a": 7.366, "b": 7.526, "c": 10.395}, "sites": [["Ag", "4e", 0, 0.25, 0.6388], ["Cr", "4c", 0.25, 0.25, 0.25], ["Zr", "4a", 0, 0, 0], ["S", "8h", 0, 0.0364, 0.2455], ["S", "8i", 0.2371, 0.25, 0.0138]], "relaxed_in": "r²SCAN", "before_relaxation": {"source": "a calculated one from the Materials Project", "space_group": "Imma", "cell": {"a": 7.441, "b": 7.584, "c": 10.264}, "sites": [["Ag", "4e", 0, 0.25, 0.6444], ["Cr", "4c", 0.25, 0.25, 0.25], ["Zr", "4a", 0, 0, 0], ["S", "8h", 0, 0.0421, 0.2491], ["S", "8i", 0.2355, 0.25, 0.0112]]}}, "notes_on_the_results": {"notes": ["Through its 4 S, Ag shares corners with 6 Cr and 6 Zr. Through its 6 S, Cr shares edges with 2 Cr and 4 Zr, and corners with 6 Ag. Through its 6 S, Zr shares edges with 4 Cr and 2 Zr, and corners with 6 Ag.", "The AgCrS₂ in the mixture lies 14 meV per atom below a measured form, which is in space group R3m (COD 1534298).", "Learned potentials relaxed some other structures of this formula and put them higher, and DFT didn't calculate them, so one may still be lower. The nearest is in space group P2, and is estimated to lie about 25 meV per atom higher.", "Without a U, the gap in r²SCAN of a compound with moments on an open d shell can be several times too narrow."]}, "run_times": {"relaxation_and_ground_state": ["The learned potential PET-OMat, first guess at the structure, which DFT may not use (14 atoms): 13 s on 4 vCPUs (Intel Xeon).", "r²SCAN single point, 6 runs (14 atoms): from 12 s (48 k-points, light settings) to 21 s (48 k-points, spin-polarised, light settings) on 4 vCPUs (AMD EPYC), summing to 1.8 min.", "r²SCAN single point, 9 runs (spin-polarised): from 10 s (14 atoms, 128 k-points) to 25 s (28 atoms, 64 k-points) on 16 vCPUs (AMD EPYC), summing to 2.2 min.", "r²SCAN relaxation (14 atoms, 4×4×4 k-mesh, spin-polarised, 6 steps): 15 s on 16 vCPUs (AMD EPYC).", "r²SCAN single point with band energies, 2 runs (28 atoms, 64 k-points, spin-polarised): 22 s (bands at 4 k-points) and 57 s (bands at 72 k-points) on 16 vCPUs (AMD EPYC).", "Together these used 69 vCPU-minutes."]}}